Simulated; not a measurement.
{"formula": "Cs4Ac3BiS8", "space_group": "R-3m", "property": "spin–orbit splittings at the band edges", "method": {"name": "r²SCAN with spin–orbit coupling", "program": "dft", "known_error": "In our tests on 11 semiconductors with no atom heavier than tellurium, r²SCAN's split-off energies were typically 5% under the measured ones (in Carrier and Wei, arXiv:cond-mat/0403409), while its gaps are usually too narrow, and its spin splittings have had only one test against measurement (Sakano et al., arXiv:1205.3005)."}, "notes": ["The bands, and so the gap, were made self-consistent with spin–orbit coupling, with no atom moved.", "The crystal has an inversion, which with time reversal keeps every level twofold, so no band's spins are split.", "Coordinates of k are in the reciprocal axes of the conventional cell.", "The remaining notes are on the crystal's structure and ground state.", "Without spin–orbit coupling, the gap in r²SCAN+rVV10 of a compound of Pb, Bi or Po can be far wider than the real one, as it is in PbTe and Bi₂Te₃.", "With spin–orbit coupling a gap in r²SCAN+rVV10 is usually too narrow, so it needn't be nearer the real one than the gap without."], "values": {"r²SCAN_gap_without_the_coupling_eV": 2.92, "r²SCAN_gap_with_the_coupling_eV": 2.45, "valence_top_at": "zone-boundary point k = (0.5, 0, 0.5)", "conduction_bottom_at": "zone-boundary point k = (0, 0, 1.5)", "valence_spin_splitting_meV": 0, "valence_spin_splitting_coefficient_α_eV_Å": 0, "conduction_spin_splitting_meV": 0, "conduction_spin_splitting_coefficient_α_eV_Å": 0}, "structure": {"cell": {"a": 8.758, "c": 24.181}, "sites": [["Cs", "3a", 0, 0, 0], ["Cs", "9e", 0.5, 0, 0], ["Bi", "3b", 0, 0, 0.5], ["Ac", "9d", 0.5, 0, 0.5], ["S", "6c", 0, 0, 0.2323], ["S", "18h", 0.1616, 0.8384, 0.5644]], "relaxed_in": "r²SCAN+rVV10", "starting_structure": "a calculated one from the Alexandria database"}, "ground_state": {"method": "r²SCAN+rVV10", "program": "dft", "energy_above_hull_meV_per_atom": 7, "magnetic_order": "none"}, "notes_on_the_results": {"notes": ["Without the coupling, the conduction edge at Γ has three levels within 126 meV. With it, the second pair of levels there lies 158 meV higher than the first, and the third 163 meV higher. The closest fit to one threefold level has a split-off energy of 141 meV. That doesn't count as a value, since they may be unrelated f levels of Ac.", "Without the coupling, the valence edge isn't a threefold level that lies clear of the other bands, so it gets no split-off energy."]}, "run_times": {"this_property": ["r²SCAN single point, 2 runs (16 atoms): 21 s (25 k-points) and 45 s (108 k-points) on 4 vCPUs (Intel Xeon).", "r²SCAN single point with band energies (16 atoms, 25 k-points, bands at 29 k-points): 15 s on 16 vCPUs (Intel Xeon).", "r²SCAN single point with band energies (16 atoms, 25 k-points, bands at 17 k-points): 35 s on 4 vCPUs (Intel Xeon).", "r²SCAN+SOC single point with band energies (16 atoms, 25 k-points, with a search for the band edges over many further k-points): 11 min on 16 vCPUs (Intel Xeon).", "Together these used 3.2 vCPU-hours."]}}